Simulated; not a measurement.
{"formula": "SrPdUO6", "space_group": "P-31c", "property": "band gap", "method": {"name": "HSE06, without phonons or spin–orbit coupling, but for the values that name the coupling", "program": "dft", "known_error": "In our three tests on gaps that end in an empty f level, HSE06 without spin–orbit coupling lay 0 to 1.1 eV above the measured optical gap."}, "notes": ["If this gap lies between the filled and the empty d levels of Pd, excitations within that shell can absorb light far below it.", "The change that spin–orbit coupling makes to the gap is from HSE06 made self-consistent with it."], "values": {"band_gap_eV": 3.08, "gap_type": "direct", "valence_top_at": "Γ", "conduction_bottom_at": "Γ", "least_direct_gap_eV": 3.08, "band_gap_with_spin_orbit_eV": 2.87, "least_direct_gap_with_spin_orbit_eV": 2.87}, "structure": {"cell": {"a": 5.368, "c": 10.881}, "sites": [["Sr", "2b", 0, 0, 0], ["Pd", "2c", "1/3", "2/3", 0.25], ["U", "2d", "2/3", "1/3", 0.25], ["O", "12i", 0.0105, 0.3682, 0.1472]], "relaxed_in": "r²SCAN", "starting_structure": "a calculated one from the Alexandria database"}, "ground_state": {"method": "r²SCAN", "program": "dft", "energy_above_hull_meV_per_atom": 60, "band_gap_eV": 1.73, "band_gap_with_spin_orbit_eV": 1.43, "magnetic_order": "none"}, "notes_on_the_results": {"notes": ["The conduction bands are as low at M, to within 0.01 eV."]}, "run_times": {"this_property": ["HSE06 single point with band energies, 2 runs (18 atoms): 19 s (18 k-points, bands at 1 k-point) and 56 s (48 k-points, bands at 2 k-points) on 16 vCPUs.", "HSE06+SOC single point with band energies (18 atoms, 18 k-points, bands at 1 k-point): 5.1 min on 16 vCPUs (Intel Xeon).", "Together these used 1.7 vCPU-hours."]}}